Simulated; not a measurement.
{"formula": "La2Pd4As3P", "space_group": "P-4m2", "property": "band gap", "method": {"name": "HSE06, without phonons or spin–orbit coupling", "program": "dft", "known_error": "In our tests HSE06 closed several narrow gaps, of up to 0.3 eV, and an optical one of 0.75 eV. A zero can also be false where the real crystal has a lower symmetry."}, "values": {"band_gap_eV": 0.0}, "structure": {"cell": {"a": 4.447, "c": 9.764}, "sites": [["La", "2g", 0, 0.5, 0.2548], ["Pd", "1a", 0, 0, 0], ["Pd", "1b", 0.5, 0.5, 0], ["Pd", "2g", 0, 0.5, 0.6101], ["As", "1c", 0.5, 0.5, 0.5], ["As", "2g", 0, 0.5, 0.8663], ["P", "1d", 0, 0, 0.5]], "relaxed_in": "r²SCAN", "starting_structure": "a calculated one from the Alexandria database"}, "ground_state": {"method": "r²SCAN", "program": "dft", "energy_above_hull_meV_per_atom": 14, "band_gap_eV": 0.0, "magnetic_order": "none"}, "run_times": {"this_property": ["HSE06 single point with band energies (10 atoms, 72 k-points, bands at 7 k-points): 37 s on 16 vCPUs (AMD EPYC)."]}}